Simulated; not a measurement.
{"formula": "Ba2Ni2US5", "space_group": "C2/m", "property": "band gap", "method": {"name": "HSE06, without phonons or spin–orbit coupling", "program": "dft", "known_error": "We have no test on such magnets, and in our tests on four magnetic dioxides of actinides HSE06 missed the measured gap by 0.3 eV on average."}, "notes": ["Whether the gap is direct is judged in the zone of the magnetic cell, which is twice as large as the crystal's primitive cell and folds its bands.", "HSE06 can open a false gap in a magnetic chalcogenide, pnictide or intermetallic compound of V, Cr, Fe, Co or Ni that is really a metal, or make a real gap far too wide: in one of our tests three times the measured one.", "HSE06 with spin–orbit coupling isn't set up here for magnets.", "Spin–orbit coupling, which is left out, splits a partly filled f shell, and may change this gap markedly.", "The remaining notes are on the crystal's structure and ground state.", "A partly filled 5f shell has several states in r²SCAN, and a calculation can end in one that is up to 0.1 eV per atom above the lowest, with another gap and another ranking of the magnetic orders. In our tests, r²SCAN's volumes for metals with moments on uranium ran from 4% too small to 7% too large.", "DFT can miss strong correlation in the 5f bands of uranium, so the real states at the Fermi level may be quite different.", "Without a U, r²SCAN can turn an insulating sulfide or selenide with moments into a metal, as r²SCAN did GaV₄S₈ in our tests, though most such metals had no gap in HSE06 either.", "r²SCAN can give a metal moments that are too large, or that the real one lacks, and can choose the wrong order."], "caution": "The crystal's structure or ground state is in some doubt; see the notes after the results.", "structure": {"cell": {"a": 13.478, "b": 4.055, "c": 9.114, "beta": 114.36}, "sites": [["Ba", "4i", 0.1776, 0, 0.6941], ["Ni", "4i", 0.4497, 0, 0.712], ["U", "2a", 0, 0, 0], ["S", "2d", 0, 0.5, 0.5], ["S", "4i", 0.1375, 0, 0.3101], ["S", "4i", 0.3888, 0, 0.0674]], "relaxed_in": "r²SCAN", "starting_structure": "a guess, made by putting other elements into another crystal's structure, and relaxing or resizing it with learned potentials"}, "values": {"band_gap_eV": 1.12, "gap_type": "indirect", "least_direct_gap_eV": 1.23, "band_gap_with_spin_orbit_eV": null}, "ground_state": {"method": "r²SCAN", "program": "dft", "energy_above_hull_meV_per_atom": 11, "band_gap_eV": 0.0, "band_gap_with_spin_orbit_eV": 0.0, "magnetic_order": "antiferromagnetic"}, "notes_on_the_results": {"notes": ["The structure was relaxed as a metal's, since r²SCAN leaves it no gap.", "The remaining notes are on the crystal's structure and ground state.", "The ground state's moments on uranium are the spins alone, without the orbital moments that spin–orbit coupling brings. The real moments on uranium, and their order, may be quite different, and in many such metals they vanish.", "Against the structure on which the magnetic orders were first compared, the lowest one's relaxation shifts atoms by up to 0.08 Å."]}, "run_times": {"this_property": ["HSE06 single point with band energies, 2 runs (20 atoms, 40 k-points, bands at 6 k-points, spin-polarised): 22 to 44 min each on 32 vCPUs.", "PBEsol+U single point, 2 runs (20 atoms, 10 k-points, spin-polarised): 17 s to 2.1 min each on 4 vCPUs (AMD EPYC).", "PBEsol+U search for the lowest filling of the orbitals (20 atoms, 10 k-points, spin-polarised, light settings): 44 s on 4 vCPUs (AMD EPYC).", "Together these used 35 vCPU-hours."]}}